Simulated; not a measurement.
{"formula": "C4H8Li2O8", "space_group": "P-1", "property": "Seebeck coefficient against doping and temperature", "of": {"carriers": "holes"}, "method": {"name": "Boltzmann equation at a constant relaxation time, on r²SCAN's bands with spin–orbit coupling and without rVV10", "program": "The DFT code and BoltzTraP2 26.3.1", "known_error": "In our only tests with gaps over 1 eV in r²SCAN, on three oxides and TiCoSb, whose gaps reach 2.2 eV, it fell short of all 14 measured coefficients, typically by a third. Our checks add no k-points between the lines that a note describes, so a value can occasionally be off by several times what they show, above all where many bands cross near an edge, as in a supercell."}, "notes": ["Each mass is that of one parabolic band with as many holes and the same conductivity or Seebeck coefficient.", "While one sign of carrier conducts, the coefficient depends on how the relaxation time changes with energy, and not on its length. The second set of values has scattering in proportion to the density of states, which in doped crystals missed measurements by more, nearly always falling short, and sometimes had the wrong sign.", "The highest power factor is sought among the dopings of 10¹⁷ to 10²¹ per cm³ that give the coefficient the carriers' own sign, and leave the Fermi level within 0.5 eV of the gap.", "Doping only moves the Fermi level in the static crystal's bands, which is crude at 10²¹ per cm³. Phonon drag and polarons are left out, and whether the crystal can be so doped or so heated isn't calculated.", "The remaining notes are on the crystal's structure and ground state.", "The gap in r²SCAN+rVV10 is typically 20 to 30% too narrow, by our tests."], "caution": "Some of these results are doubtful; see the notes after them.", "structure": {"cell": {"a": 6.07, "b": 7.18, "c": 8.918, "alpha": 103.93, "beta": 91.16, "gamma": 100.55}, "sites": [["Li", "2i", 0.1472, 0.3957, 0.395], ["Li", "2i", 0.1608, 0.0025, 0.7727], ["H", "2i", 0.0984, 0.2337, 0.1085], ["H", "2i", 0.1371, 0.7062, 0.8523], ["H", "2i", 0.1344, 0.5829, 0.1282], ["H", "2i", 0.2226, 0.1633, 0.5191], ["H", "2i", 0.2565, 0.9187, 0.1267], ["H", "2i", 0.4497, 0.3071, 0.5526], ["H", "2i", 0.4684, 0.4872, 0.1985], ["H", "2i", 0.4582, 0.0728, 0.3495], ["C", "2i", 0.1028, 0.7469, 0.3566], ["C", "2i", 0.2496, 0.6754, 0.2253], ["C", "2i", 0.3807, 0.8447, 0.1669], ["C", "2i", 0.4948, 0.2369, 0.9741], ["O", "2i", 0.0096, 0.1282, 0.6586], ["O", "2i", 0.0128, 0.7554, 0.812], ["O", "2i", 0.1002, 0.6702, 0.4693], ["O", "2i", 0.2851, 0.1837, 0.9679], ["O", "2i", 0.3381, 0.2349, 0.4668], ["O", "2i", 0.3872, 0.5641, 0.2811], ["O", "2i", 0.3858, 0.6446, 0.9132], ["O", "2i", 0.4654, 0.0236, 0.7185]], "relaxed_in": "r²SCAN+rVV10", "starting_structure": "a measured one from the Crystallography Open Database"}, "values": {"net_doping_per_cm3": [1e+18, 1e+19, 1e+20, 1e+21], "seebeck_coefficient_microvolt_per_K": {"300 K": [750, 552, 353, 150], "600 K": [776, 578, 378, 173], "900 K": [794, 596, 397, 194]}, "seebeck_coefficient_with_scattering_by_density_of_states_microvolt_per_K": {"300 K": [768, 569, 372, 175], "600 K": [787, 589, 390, 182], "900 K": [795, 597, 398, 192]}, "seebeck_coefficient_by_axis_microvolt_per_K": {"best conducting": {"300 K": [752, 553, 355, 151], "600 K": [776, 577, 378, 172], "900 K": [792, 594, 395, 192]}, "second": {"300 K": [716, 518, 319, 116], "600 K": [773, 574, 376, 180], "900 K": [820, 621, 423, 229]}, "third": {"300 K": [null, null, null, null], "600 K": [null, null, null, null], "900 K": [null, null, null, null]}}, "conductivity_over_relaxation_time_1e18_per_ohm_m_s": {"300 K": [0.0083, 0.083, 0.82, 8.0], "600 K": [0.0068, 0.068, 0.68, 6.3], "900 K": [0.0052, 0.052, 0.52, 4.8]}, "conductivity_over_relaxation_time_by_axis_1e18_per_ohm_m_s": {"best conducting": {"300 K": [0.024, 0.24, 2.4, 23], "600 K": [0.02, 0.2, 1.9, 18], "900 K": [0.015, 0.15, 1.5, 14]}, "second": {"300 K": [0.0009, 0.009, 0.088, 0.72], "600 K": [0.00062, 0.0062, 0.061, 0.55], "900 K": [0.0005, 0.005, 0.05, 0.46]}, "third": {"300 K": [null, null, null, null], "600 K": [null, null, null, null], "900 K": [null, null, null, null]}}, "fermi_level_below_the_valence_band_top_eV": {"300 K": [-0.17, -0.11, -0.05, 0.02], "600 K": [-0.38, -0.26, -0.14, -0.01], "900 K": [-0.61, -0.43, -0.25, -0.06]}, "conductivity_mass_in_electron_masses": {"300 K": [3.4, 3.4, 3.4, 3.5], "600 K": [4.1, 4.2, 4.2, 4.5], "900 K": [5.4, 5.4, 5.5, 5.9]}, "seebeck_mass_in_electron_masses": {"300 K": [7.3, 7.3, 7.2, 6.1], "600 K": [4.5, 4.5, 4.4, 3.8], "900 K": [3.4, 3.4, 3.4, 3.0]}, "highest_power_factor_over_relaxation_time_1e10_W_per_m_K2_s": {"300 K": 19, "600 K": 19, "900 K": 18}, "doping_at_that_power_factor_per_cm3": {"300 K": 7e+20, "600 K": 8e+20, "900 K": 1e+21}, "seebeck_coefficient_at_that_power_factor_microvolt_per_K": {"300 K": 185, "600 K": 198, "900 K": 198}, "gap_of_these_bands_eV": 5.16}, "ground_state": {"method": "r²SCAN+rVV10", "program": "dft", "energy_above_hull_meV_per_atom": 91, "magnetic_order": "none"}, "notes_on_the_results": {"notes": ["The bands have a gap of 5.16 eV, against a gap of 5.16 eV without spin–orbit coupling.", "Within 0.3 eV of their top, the valence bands have maxima at Γ (one valley), at the zone-boundary point k = (0.5, 0, −0.5) (one valley, 0.18 eV lower) and at the zone-boundary point k = (0, 0, 0.5) (one valley, 0.22 eV lower). Here k is in the reciprocal axes of the conventional cell. Valleys with a barrier of under 15 meV between them count as one. Where two bands cross, the interpolation can make the crossing look like a valley.", "The sums count the calculated bands' states within 1.2 eV of the band edges, with BoltzTraP2's limit on the Fermi function's argument (fd._FD_XMAX) set to 60. For the second set, our script finds the mean squared velocity at each energy in bins of 0.005 meV, on up to eight randomly shifted k-meshes.", "BoltzTraP2 interpolated the bands from 964 k-points that symmetry leaves distinct, and misses further points near the edges by about 1 meV. The crystal's lattice planes lie up to 8.6 Å apart, so each k-point near a band edge was put on a line of 16 across the zone, at right angles to those planes. As a check, the sums were repeated with lines of half as many, and with a Fourier series that is smoother from one line to the next, each time with other random shifts. That changes the given tables of Seebeck coefficients and conductivities by 4% or less, with a coefficient's size taken as at least 86 μV/K and at most 500. Any that it changes by over 5%, or doesn't give, is null, as is an axis's coefficient wherever its conductivity is. So is any mass or power factor that rests on one, or itself changes by over 10%, or whose best doping isn't settled.", "The values without an axis are for grains of all orientations side by side. In so low a symmetry the axes are the conductivity's principal ones, which are found anew at each doping and temperature. It can conduct under 5% as well along the second and along the third as it does at best, so the coefficient there is of little use."]}, "run_times": {"this_property": ["r²SCAN single point, 2 runs (44 atoms): 9 s (36 k-points) and 15 s (120 k-points) on 16 vCPUs (AMD EPYC).", "r²SCAN single point with band energies, 3 runs (44 atoms, 36 k-points): from 9 s (bands at 15 k-points) to 19 s (bands at 103 k-points) on 16 vCPUs (AMD EPYC), summing to 41 s.", "r²SCAN+SOC single point with band energies, 3 runs (44 atoms, 36 k-points): from 30 s (bands at 61 k-points) to 78 s (bands at 150 k-points) on 16 vCPUs (AMD EPYC), summing to 2.9 min.", "r²SCAN+SOC single point with band energies, 3 runs (44 atoms, 36 k-points, bands at 215 k-points): 2.1 to 4.9 min each on 16 vCPUs (Intel Xeon), summing to 9.6 min.", "BoltzTraP2, band interpolation and Boltzmann transport, 3 runs (44 atoms, 17 bands): from 22 s (484 irreducible k-points) to 35 s (964 irreducible k-points) on 4 vCPUs (AMD EPYC), summing to 88 s.", "BoltzTraP2, band interpolation and search for valleys (44 atoms, 17 bands, 325 irreducible k-points): 2 s on 4 vCPUs (AMD EPYC).", "Together these used 3.7 vCPU-hours."]}}